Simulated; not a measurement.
{"formula": "Sb(CH3)(N3)2", "space_group": "P-1", "property": "Bader charges", "method": {"name": "r²SCAN+rVV10, with Bader's analysis of the density", "program": "our DFT code", "known_error": "In our tests on over 100 crystals, our DFT code's and VASP's mean charges of an element differed by 0.01 e in the median, and by about 0.3 e at most, in perchlorates, where our DFT code's match a calculation with all the electrons."}, "notes": ["Sites are numbered by element in the order of the structure's list, and are given only where an element's atoms differ by 0.05 e or more.", "A Bader charge is not an oxidation state: in a salt it's usually smaller, and in an alloy it also counts how the atoms share the space.", "Our own script averages the atoms' charges, and gives any maximum of the density on a bond between two like atoms of a non-metal or metalloid to those atoms.", "The values leave out spin–orbit coupling.", "The remaining notes are on the crystal's structure and ground state.", "r²SCAN makes azides too stable beside N₂. So an azide can seem stable though the real one would release energy by giving off N₂.", "The gap in r²SCAN+rVV10 is typically 20 to 30% too narrow, by our tests."], "values": {"mean_charges_e": {"Sb": 1.63, "C": -0.47, "N": -0.22, "H": 0.06}, "charges_of_unlike_sites_e": {"N1": -0.46, "N2": -0.19, "N3": -0.49, "N4": -0.02, "N5": -0.2, "N6": 0.03}, "mean_basin_volumes_Å3": {"Sb": 22.8, "C": 12.5, "N": 13.7, "H": 6.3}}, "structure": {"cell": {"a": 5.63, "b": 6.852, "c": 7.811, "alpha": 100.3, "beta": 107.53, "gamma": 99.98}, "sites": [["Sb", "2i", 0.0482, 0.4596, 0.2583], ["C", "2i", 0.3412, 0.7148, 0.8553], ["N", "2i", 0.0423, 0.321, 0.9193], ["N", "2i", 0.0369, 0.8601, 0.1507], ["N", "2i", 0.0628, 0.3274, 0.5462], ["N", "2i", 0.1091, 0.0326, 0.2125], ["N", "2i", 0.2377, 0.2496, 0.6082], ["N", "2i", 0.4002, 0.173, 0.6614], ["H", "2i", 0.3692, 0.8339, 0.9772], ["H", "2i", 0.3845, 0.7837, 0.7495], ["H", "2i", 0.4662, 0.6133, 0.8944]], "relaxed_in": "r²SCAN+rVV10", "starting_structure": "a measured one from the Crystallography Open Database"}, "ground_state": {"method": "r²SCAN+rVV10", "program": "our DFT code", "energy_above_hull_meV_per_atom": 461, "magnetic_order": "none"}, "notes_on_the_results": {"notes": ["The remaining notes are on the crystal's structure and ground state.", "Its volume ends 5% smaller than in the measured structure from which it began. The calculation leaves out thermal and zero-point expansion."]}, "run_times": {"this_property": ["Our DFT code, r²SCAN+rVV10 single point with Bader charges (22 atoms, 144 k-points): 17 s on 16 vCPUs (AMD EPYC)."]}}